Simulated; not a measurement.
{"formula": "Mn2Ti3O8", "space_group": "C2/m", "property": "Raman spectrum", "method": {"name": "harmonic modes at Γ, from force constants by displacements in r²SCAN+U, and Raman tensors by perturbation theory in PBEsol, with Placzek's formula for a powder's areas at 532 nm and 300 K, off resonance", "program": "The DFT code, with our own scripts for the modes, their symmetries and their areas", "known_error": "In our tests on 11 magnets with a gap, ten of them with a U, half of 62 measured Raman lines were met within 1.2%, and nine in ten within 3.8%."}, "notes": ["Strongest means of largest area. Widths aren't calculated, and a narrow line may stand taller.", "At third order the DFT code takes a magnet only in a GGA without a U, whose gap is usually far too narrow, and the response may then be several times too large. So the lines' areas, the permittivity and any longitudinal frequency are unsettled, and nothing that rests on them counts as a value.", "Only a few kinds of bond are examined in naming a mode's motion, so it may also stretch others.", "Scattering by magnons is left out.", "The remaining notes are on the crystal's structure and ground state.", "In our tests on oxides of divalent Mn or Ni, the gap in r²SCAN with a U was mostly too narrow, by up to 1.8 eV.", "r²SCAN+U can choose the wrong magnetic order, or give one to a crystal that really has none."], "caution": "Some of these results are doubtful; see the notes after them.", "values": {"lines_allowed_by_symmetry": 18, "strongest_line_cm-1": null, "strongest_line_percent_of_area": null, "strongest_line_efficiency_1e-9_per_cm_per_sr": null, "total_efficiency_1e-9_per_cm_per_sr": null, "lines": [{"frequency_cm-1": 103, "symmetry": "Bg", "area_percent_of_strongest": null, "kinetic_energy_and_motion": "Ti 70%, Mn 26%"}, {"frequency_cm-1": 169, "symmetry": "Ag", "area_percent_of_strongest": null, "kinetic_energy_and_motion": "Mn 94%"}, {"frequency_cm-1": 170, "symmetry": "Ag", "area_percent_of_strongest": null, "kinetic_energy_and_motion": "Mn 98%"}, {"frequency_cm-1": 170, "symmetry": "Bg", "area_percent_of_strongest": null, "kinetic_energy_and_motion": "Mn 49%, Ti 41%"}, {"frequency_cm-1": 238, "symmetry": "Bg", "area_percent_of_strongest": null, "kinetic_energy_and_motion": "O 91%"}, {"frequency_cm-1": 254, "symmetry": "Ag", "area_percent_of_strongest": null, "kinetic_energy_and_motion": "O 94%"}, {"frequency_cm-1": 301, "symmetry": "Bg", "area_percent_of_strongest": null, "kinetic_energy_and_motion": "Ti 52%, O 26%, Mn 23%"}, {"frequency_cm-1": 393, "symmetry": "Ag", "area_percent_of_strongest": null, "kinetic_energy_and_motion": "O 99%"}, {"frequency_cm-1": 397, "symmetry": "Bg", "area_percent_of_strongest": null, "kinetic_energy_and_motion": "O 94%; stretches Ti–O"}, {"frequency_cm-1": 414, "symmetry": "Bg", "area_percent_of_strongest": null, "kinetic_energy_and_motion": "O 86%; stretches Ti–O"}, {"frequency_cm-1": 439, "symmetry": "Ag", "area_percent_of_strongest": null, "kinetic_energy_and_motion": "Ti 52%, O 46%"}, {"frequency_cm-1": 441, "symmetry": "Bg", "area_percent_of_strongest": null, "kinetic_energy_and_motion": "O 97%; stretches Ti–O"}, {"frequency_cm-1": 465, "symmetry": "Ag", "area_percent_of_strongest": null, "kinetic_energy_and_motion": "O 100%; stretches Ti–O"}, {"frequency_cm-1": 526, "symmetry": "Ag", "area_percent_of_strongest": null, "kinetic_energy_and_motion": "O 77%, Ti 23%"}, {"frequency_cm-1": 575, "symmetry": "Bg", "area_percent_of_strongest": null, "kinetic_energy_and_motion": "O 93%; stretches Ti–O"}, {"frequency_cm-1": 589, "symmetry": "Ag", "area_percent_of_strongest": null, "kinetic_energy_and_motion": "O 85%, Ti 15%; stretches Ti–O"}, {"frequency_cm-1": 669, "symmetry": "Ag", "area_percent_of_strongest": null, "kinetic_energy_and_motion": "O 99%; stretches Ti–O"}, {"frequency_cm-1": 691, "symmetry": "Ag", "area_percent_of_strongest": null, "kinetic_energy_and_motion": "O 95%; stretches Ti–O"}], "optical_modes_by_where_symmetry_allows_them": {"Raman": "10Ag + 8Bg", "infrared": "7Au + 11Bu"}, "mean_electronic_permittivity_in_PBEsol": null}, "structure": {"cell": {"a": 10.562, "b": 5.985, "c": 5.001, "beta": 111.04}, "sites": [["Mn", "4i", 0.2795, 0, 0.845], ["Ti", "2a", 0, 0, 0], ["Ti", "4h", 0, 0.2661, 0.5], ["O", "4i", 0.1042, 0, 0.413], ["O", "4i", 0.3953, 0, 0.5705], ["O", "8j", 0.1116, 0.2245, 0.9016]], "relaxed_in": "r²SCAN+U (U = 1.7 eV on Mn and 1.4 eV on Ti)", "starting_structure": "a calculated one from the Alexandria database"}, "ground_state": {"method": "r²SCAN+U", "program": "dft", "energy_above_hull_meV_per_atom": 35, "magnetic_order": "antiferromagnetic"}, "notes_on_the_results": {"notes": ["By the unsettled areas, the line of largest area, at 691 cm⁻¹ and of symmetry Ag, has an efficiency of 7220 × 10⁻⁹ per cm and steradian, and 52% of the area of all the lines. Together, they have 13754 × 10⁻⁹ per cm and steradian.", "In the vibration at 691 cm⁻¹, with the largest move of an atom taken as 0.1 Å, the first-order changes of length include +0.01 to +0.08 Å for Ti–O (1.89 to 2.07 Å long, and changing most at 1.89) and −0.09 to −0.01 Å for Mn–O (2.14 to 2.32 Å long, and changing most at 2.14).", "For the three strongest lines by the unsettled areas, the sites with at least 15% of the kinetic energy are: O2 (53%) and O3 (30%) in the Ag line at 691 cm⁻¹; O2 (80%) in the Ag line at 254 cm⁻¹; O1 (78%) and O3 (20%) in the Ag line at 465 cm⁻¹. An element's sites are numbered in the structure's order.", "With a least direct gap of only 1.06 eV in PBEsol, the Raman strengths are rough, and in our test a gap of 1.2 eV gave ZnO the wrong strongest line. They grow fast as a gap narrows, so any error in the gap shows in them, and a laser of 2.33 eV that is near the real gap, or above it, gives other strengths, by resonance.", "A separate calculation of its harmonic spectrum, by frozen waves, found no imaginary mode at its own wavevectors."]}, "run_times": {"this_property": ["r²SCAN+U finite-difference Γ-point phonons with their ground state (26 atoms, 64 k-points, spin-polarised): 16 min on 16 vCPUs (AMD EPYC 9R45).", "PBEsol single point, 2 runs (26 atoms, 32 k-points, spin-polarised): 24 to 37 s each on 4 vCPUs (Intel Xeon).", "PBEsol single point (26 atoms, 160 k-points, spin-polarised): 28 s on 16 vCPUs (Intel Xeon).", "PBEsol DFPT Raman tensors and χ⁽²⁾ with their ground state (26 atoms, 4×4×4 k-mesh, 144-point k-mesh for the field's response in a reduced basis, spin-polarised): 61 min on 32 vCPUs (Intel Xeon).", "PBEsol single point with band energies, 2 runs (26 atoms, 160 k-points, spin-polarised): 17 s (bands at 21 k-points) and 42 s (bands at 77 k-points) on 16 vCPUs.", "Together these used 37 vCPU-hours."]}}